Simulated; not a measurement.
{"formula": "NbSbO5", "space_group": "C2/c", "property": "relaxed structure and formation energy", "method": {"name": "r²SCAN", "program": "dft", "known_error": "On oxides and halides in our tests, it missed measured formation enthalpies by 0.07 eV per atom and volumes by 1% on average. Its competing phases and elements may have used any of our builds. Put on one zero, their energies agreed within 0.13 meV per atom in nine of ten, but about one magnetic run in fifty ended in another state."}, "notes": ["A learned potential took the relaxation's first steps, and DFT finished it. No distortion of lower symmetry was looked for, except any that an order of spins or orbitals brings, so the crystal may be unstable against one.", "The values with spin–orbit coupling rest on a further run, with no atom moved. All the others leave it out.", "The hull is built from a list of measured and predicted phases of these elements, in the same method. Most of those were relaxed by a learned potential and then loosely by DFT, which in a few left the potential's cell as it was.", "In our tests the cohesive energies of 22 transition metals missed by 0.4 eV per atom on average, and a compound carries its elements' errors in proportion.", "A label such as O1 counts that element's sites, in the structure's order.", "The formation energy is relative to bcc Nb, rhombohedral Sb and O₂ molecules.", "The gap in r²SCAN is typically 20 to 30% too narrow, by our tests."], "structure": {"cell": {"a": 8.438, "b": 6.194, "c": 7.24, "beta": 115.18}, "sites": [["Nb", "4e", 0, 0.4706, 0.25], ["Sb", "4a", 0, 0, 0], ["O", "4e", 0, 0.1238, 0.25], ["O", "8f", 0.0139, 0.3111, 0.9551], ["O", "8f", 0.2472, 0.4673, 0.3657]], "relaxed_in": "r²SCAN", "before_relaxation": {"source": "a calculated one from the Alexandria database", "space_group": "C2/c", "cell": {"a": 8.553, "b": 6.272, "c": 7.331, "beta": 115.09}, "sites": [["Nb", "4e", 0, 0.4668, 0.25], ["Sb", "4a", 0, 0, 0], ["O", "4e", 0, 0.1234, 0.25], ["O", "8f", 0.0122, 0.3122, 0.9582], ["O", "8f", 0.2472, 0.4697, 0.367]]}}, "values": {"formation_energy_eV_per_atom": -2.158, "energy_above_hull_meV_per_atom": 23, "cohesive_energy_eV_per_atom": 5.47, "band_gap_eV": 2.72, "gap_is_direct": false, "least_direct_gap_eV": 3.08, "density_g_per_cm3": 5.72, "volume_Å3_per_atom": 12.23, "magnetic_order": "none", "formation_energy_with_spin_orbit_eV_per_atom": -2.152, "band_gap_with_spin_orbit_eV": 2.73, "least_direct_gap_with_spin_orbit_eV": 3.09, "dimensions_of_bonding": 3, "is_polar": false, "nearest_neighbours_Å": {"Nb–O": 1.89, "Sb–O": 1.94}, "neighbours": {"Nb": "7 O at 1.89 to 2.40 Å [distorted NbO₇ pentagonal bipyramid]", "Sb": "6 O (2 at 1.94 and 4 at 1.97 Å) [SbO₆ octahedron, angles 78 to 102°]", "O1": "2 Sb at 1.97 Å and 1 Nb at 2.15 Å", "O2": "1 Sb at 1.97 Å and 2 Nb at 1.97 and 2.40 Å", "O3": "1 Nb at 1.89 Å and 1 Sb at 1.94 Å (Nb–O–Sb 173°)"}, "shortest_distances_of_other_pairs_Å": {"Nb–Sb": 3.43, "Sb–Sb": 3.62, "Nb–Nb": 3.64}, "lowest_mixture_of_other_formulas": [{"formula": "Nb2O5", "space_group": "C2/c", "share_of_atoms": 0.5, "formation_energy_eV_per_atom": -2.889, "structure_is_from": "the Materials Project"}, {"formula": "Sb2O5", "space_group": "C2/c", "share_of_atoms": 0.5, "formation_energy_eV_per_atom": -1.415}], "energy_above_that_mixture_meV_per_atom": -6}, "notes_on_the_results": {"notes": ["Through its 7 O, Nb shares edges with 2 Nb and 2 Sb, and corners with 4 Sb. Through its 6 O, Sb shares edges with 2 Nb, and corners with 4 Nb and 2 Sb (Sb–O–Sb 134°).", "The crystal lies 23 meV per atom above another structure of this formula, one from our own calculations in space group P-1. That structure has a formation energy of −2.180 eV per atom and 11.9 Å³ per atom, and is listed with 14 atoms in its primitive cell. On its own mesh of k-points, that structure's gap is 3.1 eV in r²SCAN.", "The relaxed crystal is itself among the listed phases, one from Alexandria.", "No moments survive from a start with parallel spins.", "The band gap is indirect, from Γ to a point near k = (0, 0.71, 0). The least direct gap lies at a point near k = (0, 0.21, 0). Here k is in the reciprocal axes of the conventional cell."]}, "run_times": {"relaxation_and_ground_state": ["The learned potential PET-MAD, first guess at the structure, which DFT may not use (14 atoms): 12 s on 4 vCPUs (AMD EPYC).", "r²SCAN single point, 2 runs (14 atoms): 7 s (45 k-points) and 9 s (60 k-points, spin-polarised) on 4 vCPUs.", "r²SCAN single point (14 atoms, 245 k-points): 5 s on 16 vCPUs (AMD EPYC).", "r²SCAN relaxation (14 atoms, 60 k-points, 7 steps): 5 s on 16 vCPUs (AMD EPYC).", "r²SCAN single point with band energies (14 atoms, 60 k-points, bands at 117 k-points): 7 s on 16 vCPUs (Intel Xeon 6975P-C).", "r²SCAN single point with band energies (14 atoms, 60 k-points, bands at 23 k-points): 9 s on 4 vCPUs (Intel Xeon 6975P-C).", "r²SCAN+SOC single point with band energies (14 atoms, 45 k-points, bands at 13 k-points): 38 s on 4 vCPUs (Intel Xeon Platinum 8259CL).", "Together these used 9.5 vCPU-minutes."]}}